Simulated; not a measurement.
{"formula": "NbRhZn", "space_group": "P6_3/mmc", "property": "electric field gradients and quadrupole couplings", "method": {"name": "r²SCAN", "program": "dft", "known_error": "In our tests on 74 crystals, 83 quadrupole couplings of various elements lay typically 10% from the measured ones, and within 25% four times in five, though small ones can be far off."}, "notes": ["The gradients are for atoms at rest. Vzz is the tensor's principal value of largest size. A coupling is the size of eQVzz/h, for the isotope's tabulated quadrupole moment Q (Stone, IAEA, INDC(NDS)-0833, 2021)."], "caution": "Some of these results are doubtful; see the notes after them.", "structure": {"cell": {"a": 4.399, "c": 5.319}, "sites": [["Nb", "2a", 0, 0, 0], ["Rh", "2c", "1/3", "2/3", 0.25], ["Zn", "2d", "1/3", "2/3", 0.75]], "relaxed_in": "r²SCAN", "starting_structure": "a calculated one from the Alexandria database"}, "values": {"sites": {"Nb": {"Vzz_1e21_V_per_m2": 4.1, "asymmetry": 0.0, "Vzz_axis": "along c (towards a neighbouring Nb)", "isotope": "93Nb", "quadrupole_coupling_size_MHz": 31.7, "highest_NQR_line_MHz": 5.29}, "Rh": {"Vzz_1e21_V_per_m2": 2.41, "asymmetry": 0.0}, "Zn": {"Vzz_1e21_V_per_m2": 2.19, "asymmetry": 0.0, "isotope": "67Zn", "quadrupole_coupling_size_MHz": 6.46, "highest_NQR_line_MHz": 1.94}}}, "ground_state": {"method": "r²SCAN", "program": "dft", "energy_above_hull_meV_per_atom": 48, "magnetic_order": "none"}, "notes_on_the_results": {"notes": ["At Nb, a coarser mesh of k-points changes the gradient by 9%.", "By Löwdin's projections, Nb's d orbitals hold 4.47 electrons, and dxy + dx²−y² − (dxz + dyz)/2 − dz² is −0.30, with z along the axis of Vzz. These counts move charge from anions to cations, so they compare only between sites with like neighbours, and to about 0.03 electron. A positive imbalance makes Vzz more positive, but uneven p orbitals, which aren't counted, often outweigh it.", "At Rh and Zn, a coarser mesh of k-points may change the gradient by up to a quarter, or by 0.04 × 10²¹ V/m² where it is small.", "The remaining notes are on the crystal's structure and ground state.", "The crystal's relaxation began in space group Pnma with 12 atoms in the primitive cell, and ended within 0.03 Å of the higher symmetry of space group P6_3/mmc."]}, "run_times": {"this_property": ["r²SCAN single point with electric field gradients (6 atoms, 5,776 k-points): 11 s on 16 vCPUs (Intel Xeon).", "r²SCAN single point with electric field gradients (6 atoms, 2,700 k-points): 27 s on 4 vCPUs (Intel Xeon).", "r²SCAN single point (6 atoms, 1,210 k-points): 19 s on 4 vCPUs (Intel Xeon).", "Together these used 6.0 vCPU-minutes."]}}